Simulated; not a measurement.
{"formula": "Ba2Ge2Bi", "space_group": "Cmmm", "property": "orbital make-up of the electronic states", "method": {"name": "r²SCAN+rVV10, with Löwdin's projections of the states", "program": "our DFT code", "known_error": "In our tests on 61 crystals, our DFT code and VASP agreed within 0.05 eV on a centre and 1 point on a share nine times in ten, but another choice of orbitals often changes a share by 10 to 60% of itself, and typically moves a centre by 0.1 eV, or by 0.3 for an early metal's d and 0.7 for a metal's p."}, "notes": ["Our DFT code projects the states on free atoms' orbitals, made orthogonal by Löwdin's method, and our own script averages over energy, so counts and shares are approximate.", "A shell's centre is the mean energy of the middle 80% of its filled states, over all its element's atoms, and its marks are the means around their 10% and 90% points. Its count includes its share of the bonds, so a formally empty shell has one too.", "Energies are from the Fermi level, and states are counted down to −17 eV. A shell may have gaps between its marks, so its centre is a mean and needn't be a level. Weight in a distant band can pull a mark far out, and the centre too.", "Densities of states are of both spins, and are converged to about 5%, except beside narrow peaks and in dips. Those at the Fermi level are averaged over about 0.1 eV, so beside a steep edge they take in its tail.", "The rest of the states lies in shells that aren't named, such as most elements' outer s, or in no orbital, as between the atoms. Most metals' empty p shells aren't projected on, so their neighbours' counts and shares take in part of that weight.", "The empty d shell of Ba is projected on for the shares, and not for the counts.", "The d shell of Ba is wide enough to take in part of the neighbours' states, so its weight at the Fermi level can be too high.", "These states are calculated without spin–orbit coupling, which would split Ba 5p and Bi 6p."], "structure": {"cell": {"a": 4.404, "b": 15.003, "c": 4.78}, "sites": [["Ba", "4i", 0, 0.1234, 0], ["Ge", "4j", 0, 0.2957, 0.5], ["Bi", "2c", 0.5, 0, 0.5]], "relaxed_in": "r²SCAN+rVV10", "starting_structure": "a calculated one from the Alexandria database"}, "values": {"filled_shells": {"Ba 5p": {"electrons_per_atom": 6.0, "centre_eV": -13.75, "lower_mark_eV": -14.1, "upper_mark_eV": -13.1}, "Ge 4s": {"electrons_per_atom": 1.6, "centre_eV": -8.18, "lower_mark_eV": -10.6, "upper_mark_eV": -4.1}, "Ge 4p": {"electrons_per_atom": 3.2, "centre_eV": null, "lower_mark_eV": null, "upper_mark_eV": -0.6}, "Bi 6s": {"electrons_per_atom": 1.8, "centre_eV": -10.44, "lower_mark_eV": -11.1, "upper_mark_eV": -7.4}, "Bi 6p": {"electrons_per_atom": 4.1, "centre_eV": -1.81, "lower_mark_eV": -4.3, "upper_mark_eV": -0.6}}, "states_at_the_fermi_level_per_eV_per_atom": 0.42, "mean_states_per_eV_per_atom_in_ranges_from_the_fermi_level": {"−1.5 to 0 eV": 0.58, "−0.3 to 0 eV": 0.44, "0 to 0.3 eV": 0.39, "0 to 1.5 eV": 0.41}, "shares_at_the_fermi_level_percent": {"Ge 4p": 38, "Ba 5d": 32, "Bi 6p": 22, "Ge 4s": 3, "Bi 6s": 2, "the rest": 4}, "states_at_the_fermi_level_per_eV_per_atom_of_its_element": {"Ba 5d": 0.34, "Ge 4s": 0.034, "Ge 4p": 0.39, "Bi 6s": 0.036, "Bi 6p": 0.46}}, "ground_state": {"method": "r²SCAN+rVV10", "program": "our DFT code", "energy_above_hull_meV_per_atom": 44, "magnetic_order": "none"}, "notes_on_the_results": {"notes": ["Part of Ge 4p lies far down, among the s bands, which pull its lower mark down to −8.0 eV, and can pull its centre too, which comes out at −2.44 eV, so neither is given as a value.", "Within 1.5 eV of the Fermi level the density of states, per eV and atom and averaged over about 0.1 eV, is highest (0.91) at the lower end of that range. Within 1.5 eV of the Fermi level it is lowest (0.27) at +0.40 eV."]}, "run_times": {"this_property": ["Our DFT code, r²SCAN+rVV10 single point with density of states, 2 runs (5 atoms, 648 k-points, 3,584-point k-mesh for the density of states): 26 to 30 s each on 16 vCPUs (AMD EPYC).", "Of these, the runs added for the analysis of the shells (methods run: r²SCAN+rVV10) used 8.0 vCPU-minutes.", "Of these, the runs added for the analysis of the Fermi level (methods run: r²SCAN+rVV10) used 6.9 vCPU-minutes.", "A calculation may also rest on runs that weren't added for it."]}}